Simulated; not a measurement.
{"formula": "CuAuF6", "space_group": "R-3", "property": "lattice thermal conductivity", "of": {"temperature_K": 300}, "method": {"name": "the phonons' Boltzmann equation with three-phonon, four-phonon and isotope scattering but none by spins, and wave-like tunnelling between branches, on forces from r²SCAN", "program": "The DFT code, phono3py 4.13 and FourPhonon 1.3, with our own scripts for the force constants and the isotopes' scattering", "known_error": "In our test of r²SCAN near 300 K on 44 crystals that are bonded in three dimensions, it lay typically 13% above single crystals' measured values and 50% above polycrystals', and one in ten was off by a factor of 2. None of those was a metal or a magnet, or held hydrogen. Our tests used an earlier version of our scripts."}, "notes": ["Cu and Au are ordered here on sites with like surroundings, over which a real sample may mix them at random. The conductivity is the ordered model's. Scattering by disorder is left out, so the disordered alloy's may be several times lower, above all where it mixes unlike masses.", "The conductivity is a mean over directions, for the perfect lattice as it is at 0 K, whether or not that survives to this temperature.", "The force constants were fitted to the forces in 170 randomly displaced supercells, with Born charges found by perturbation theory with PBEsol+U, on the crystal as relaxed in that, with a U of 2.5 eV on Au and 7 eV on Cu.", "The forces are those of the ferrimagnetic state that was calculated, at 0 K. Heat that the spins carry is left out, and so is their scattering of phonons. That scattering would lower the lattice's part, above all where the spins are disordered. In our test at 300 K, MnF₂, MnO and MnTe, and NiO and Fe₂O₃ with a U, came out at 0.7 to 1.4 times their measured conductivities, but Cr₂O₃ at 3.4 times.", "The strongest bonds set the cubic forces' share, which says little of a loosely held atom.", "The carriers' medians are weighted by the heat that each mode carries, and that of the free path needn't be the product of the other two. These medians follow whichever modes still carry the heat, so more scattering can raise them.", "Branches are counted from the lowest at each wavevector.", "The phonons' mesh has 1,089 wavevectors, and a listed mode's share of the heat is that of all its equivalent wavevectors together. The modes nearest Γ also stand for the longer waves that the mesh misses, so their shares, and those of the lowest frequencies, depend on the mesh.", "Tunnelling between branches is in the conductivity, and is left out of the shares of the heat and of the medians.", "The heat capacity and the diffusivity too are the vibrations' alone.", "Wavevectors q are in the reciprocal axes of the conventional cell.", "The values leave out spin–orbit coupling.", "The remaining notes are on the crystal's structure and ground state.", "r²SCAN can choose the wrong magnetic order, or give one to a crystal that really has none."], "caution": "Some of these results are doubtful; see the notes after them.", "structure": {"cell": {"a": 5.113, "c": 13.816}, "sites": [["Cu", "3a", 0, 0, 0], ["Au", "3b", 0, 0, 0.5], ["F", "18f", 0.0136, 0.3806, 0.7467]], "relaxed_in": "r²SCAN", "starting_structure": "a calculated one from the Open Quantum Materials Database"}, "values": {"conductivity_W_per_m_K": 6.9, "conductivity_by_axis_W_per_m_K": {"a": 5.8, "b": 5.8, "c": 9.0}, "isotopically_pure_conductivity_W_per_m_K": 6.9, "conductivity_in_100_nm_grains_W_per_m_K": 5.2, "conductivity_by_axis_within_one_100_nm_grain_W_per_m_K": {"a": 4.5, "b": 4.5, "c": 6.6}, "frequency_below_which_heat_is_carried_in_100_nm_grains_cm-1": {"50%": 63, "90%": 254}, "percent_of_heat_by_the_lowest_three_branches_in_100_nm_grains": 78, "lattice_thermal_diffusivity_mm2_per_s": 2.5, "isochoric_heat_capacity_MJ_per_m3_K": 2.74, "heat_carriers": {"median_free_path_nm": 23, "median_speed_km_per_s": 2.7, "median_lifetime_ps": 8.1, "percent_of_heat_capacity_that_carries_half_the_heat": 2.2}, "frequency_below_which_heat_is_carried_cm-1": {"50%": 52, "90%": 183}, "percent_of_heat_by_frequency_cm-1": {"0 to 50": 47, "50 to 100": 35, "100 to 150": 5, "150 to 200": 4, "200 to 250": 2, "250 to 300": 2, "300 to 350": 1, "over 350": 4}, "percent_of_heat_by_branch": {"1": 36, "2": 30, "3": 18, "4": 1, "5": 2, "6": 2, "7 to 24": 12}, "modes_that_carry_the_most_heat": [{"branch": 2, "at": "q = (1/11, 0, 0)", "equivalent_wavevectors": 6, "frequency_cm-1": 16, "speed_km_per_s": 3.5, "lifetime_ps": 66, "percent_of_heat": 4.7}, {"branch": 1, "at": "q = (1/11, 0, 0)", "equivalent_wavevectors": 6, "frequency_cm-1": 13, "speed_km_per_s": 3.1, "lifetime_ps": 62, "percent_of_heat": 3.5}, {"branch": 2, "at": "q = (0, 1/11, 1/3)", "equivalent_wavevectors": 6, "frequency_cm-1": 22, "speed_km_per_s": 2.9, "lifetime_ps": 54, "percent_of_heat": 2.6}, {"branch": 3, "at": "q = (1/11, 0, 0)", "equivalent_wavevectors": 6, "frequency_cm-1": 23, "speed_km_per_s": 4.0, "lifetime_ps": 22, "percent_of_heat": 2.0}, {"branch": 1, "at": "q = (0, 1/11, 1/3)", "equivalent_wavevectors": 6, "frequency_cm-1": 18, "speed_km_per_s": 2.3, "lifetime_ps": 55, "percent_of_heat": 1.7}, {"branch": 1, "at": "q = (1/11, 0, 1/3)", "equivalent_wavevectors": 6, "frequency_cm-1": 16, "speed_km_per_s": 1.6, "lifetime_ps": 80, "percent_of_heat": 1.2}, {"branch": 3, "at": "q = (0, 0, 1/3)", "equivalent_wavevectors": 2, "frequency_cm-1": 30, "speed_km_per_s": 3.7, "lifetime_ps": 33, "percent_of_heat": 1.2}, {"branch": 3, "at": "q = (1/11, 0, 1/3)", "equivalent_wavevectors": 6, "frequency_cm-1": 38, "speed_km_per_s": 3.8, "lifetime_ps": 13, "percent_of_heat": 1.1}], "heat_capacity_weighted_anharmonic_linewidth_percent_of_frequency": 3.2, "cubic_forces_at_classical_thermal_displacements_percent_of_harmonic": 22, "four_phonon_percent_of_heat_carrying_phonons_scattering": 7, "tunnelling_percent_of_conductivity": 6}, "ground_state": {"method": "r²SCAN", "program": "dft", "energy_above_hull_meV_per_atom": 41, "magnetic_order": "ferrimagnetic"}, "notes_on_the_results": {"notes": ["Those differ slightly, which adds to the error of any difference between the runs, and can by itself fail a check.", "The Born charges and ε∞ were averaged over the lattice's symmetry, which moved the charges by up to 18% of the largest one.", "The isotopes' scattering is by Tamura's formula, with each atom's density of modes from our own sum over 41,666 wavevectors, in place of phono3py's widths.", "The conductivity along c may not be converged, since the mesh of phonons has no more wavevectors along c than the coarser one that checks it.", "The conductivity would be 7% higher without four-phonon scattering, and 4% lower in the relaxation-time approximation.", "Our own correction for the longest sound waves, which phono3py's mesh samples poorly, gives 8% of the conductivity.", "The grains' walls are taken to scatter every phonon. The conductivity in grains includes 0.43 W/(m K) of tunnelling, which was calculated again with the walls' scattering added to the modes' widths. The values by axis within one grain include tunnelling.", "Tunnelling isn't calculated again for the mean values without four-phonon scattering and with one isotope of each element, but is held at 0.43 W/(m K).", "By the fitted force constants, the lowest optical mode at Γ is 119 cm⁻¹, with 100% of its kinetic energy on F; and the lowest mode of the waves that double the cell, at q = (0, 1/2, 1), is 64 cm⁻¹, with 62% of its kinetic energy on Au, 23% on F and 15% on Cu. A mode can be low because its atoms are heavy, so these shares needn't show which atom is held most loosely.", "A separate calculation of its harmonic spectrum, by frozen waves, found no imaginary mode at its own wavevectors.", "The remaining notes are on the crystal's structure and ground state.", "Without a U, the gap in r²SCAN of a compound with moments on an open d shell can be several times too narrow."]}, "run_times": {"this_property": ["Drawing of randomly displaced supercells: 2 s on 4 vCPUs (AMD EPYC).", "r²SCAN single point, 174 runs (spin-polarised): from 19 s (24 atoms, 60 k-points) to 1.8 min (40 atoms, 98 k-points) on 16 vCPUs (AMD EPYC), summing to 1.7 h.", "PBEsol+U single point, 2 runs (8 atoms, 98 k-points, spin-polarised): 10 to 20 s each on 4 vCPUs (AMD EPYC).", "PBEsol+U search for the lowest filling of the orbitals, 3 runs (8 atoms, 3×3×3 k-mesh, spin-polarised, light settings): 5 to 31 s each on 4 vCPUs (AMD EPYC), summing to 42 s.", "PBEsol+U single point, 8 runs (8 atoms, spin-polarised): from 7 s (48 k-points, light settings) to 22 s (98 k-points) on 4 vCPUs (AMD EPYC), summing to 99 s.", "PBEsol+U single point, 2 runs (8 atoms, spin-polarised): 14 s (384 k-points) and 19 s (432 k-points) on 16 vCPUs (AMD EPYC).", "PBEsol+U relaxation, 2 runs (8 atoms, spin-polarised): 28 s (180 k-points, 15 steps) and 43 s (432 k-points, 14 steps) on 16 vCPUs (AMD EPYC).", "PBEsol+U single point with band energies, 3 runs (8 atoms, 432 k-points, spin-polarised): from 12 s (bands at 53 k-points) to 20 s (bands at 658 k-points) on 16 vCPUs (AMD EPYC), summing to 44 s.", "PBEsol+U DFPT permittivity and Born charges with their ground state (8 atoms, 240 k-points, further k-points of its own for the field's response, spin-polarised): 49 s on 16 vCPUs (AMD EPYC).", "phono3py and FourPhonon, phonon Boltzmann transport with three-phonon scattering and randomly sampled four-phonon processes, after a fit of force constants to given forces (8 atoms, 1,089 three-phonon q-points): 4.2 min on 16 vCPUs (Intel Xeon).", "Together these used 30 vCPU-hours."]}}